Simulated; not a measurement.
{"material": "amorphous SiO₂/largely crystalline HfO₂ with an oxide layer of 50% Cs and 50% Nb", "family": "dipole layers between amorphous silica and largely crystalline hafnia", "design": {"dopant": "Cs", "codopant": "Nb", "share": 50}, "added_cations_1e14_per_cm2": {"Cs": 3.63, "Nb": 3.63}, "method": "Learned potentials made this structure. NEP89 quenched the two films, and PET-MAD relaxed them, and then, with every mass set to 25 u, melted the middle of the stack at 5000 K, held it at 3200 K for 4.5 ps, cooled it to 1400 K in 9 ps and then to 100 K, and relaxed it. r²SCAN at 500 eV (PAW, Γ point, dipole correction) then relaxed it for up to 12 steps, towards 0.12 eV/Å. Atoms tagged 0 stayed where the potentials put them, and those tagged 2 moved as one body. The undoped stacks' and crystalline oxides' values were calculated beforehand in the DFT code, with the same PAW files. A threshold shift is the vacuum step of a blank, which is the same stack with a layer of HfO₂, less this stack's.", "check_against_measurements": "This method missed its check: for six elements, differences between mean shifts were 0.32 V off, where 0.25 was allowed and predicting no change gives 0.44. That supports a large change's direction, and not its size. The other quantities are unchecked. No measured shift was compared for Cs. No measured shift was compared for Nb.", "limits": "There is no silicon channel, gate metal or fixed charge, and the layer was put at the interface by hand. The potentials have no explicit long-range electrostatics. PET-MAD's energies favour large dipoles more than r²SCAN's do, so it probably exaggerates differences between layers. The slab's free faces can set its gap. The melt's height is fixed by an assumed volume for each oxide, which the added thickness mostly repeats.", "note": "This is one small glass. Its step scatters from glass to glass by 0.6 to 1.2 V, depending on the layer, so only the mean of many is a prediction. A state's shares are as the DFT code divides it among the atoms, and another division would give other shares.", "zero_of_the_shifts": "The blank only adds HfO₂ to HfO₂, which should shift nothing, yet its vacuum step lies 0.26 ± 0.05 V from that of the stack with no layer, for an unknown cause. So the zero of these shifts is unsure by about that much, and those from the blank were mostly more negative than the measured ones.", "threshold_shift_of_all_cells_V": {"mean": -1.12, "standard_error": 0.103, "cells": 126, "mean_from_the_stack_with_no_layer": -0.86}, "r2SCAN": {"vacuum_step_hafnia_less_silica_eV": -0.031, "slab_gap_eV": 2.784, "highest_filled_state_shares": {"Si": 0.02, "O": 0.94, "Hf": 0.03, "Nb": 0.0, "Cs": 0.01}, "lowest_empty_state_shares": {"Si": 0.02, "O": 0.33, "Hf": 0.02, "Nb": 0.63, "Cs": 0.0}, "threshold_shift_V": -1.497, "largest_force_left_eV_per_angstrom": 0.079, "dopants": {"Cs": {"effective_coordination_number": 7.31, "oxygen_bond_angstrom": 3.205, "share_of_its_oxygens_on_Si": 0.6, "share_of_its_oxygens_on_Hf": 0.33}, "Nb": {"effective_coordination_number": 4.41, "oxygen_bond_angstrom": 1.904, "share_of_its_oxygens_on_Si": 0.56, "share_of_its_oxygens_on_Hf": 0.28}}, "Si_O_Si_bridges": 42, "oxygens_on_one_Si": 12, "O_O_bonds": 0}, "structure_from_the_learned_potentials": {"cell_angstrom": [10.5, 10.5, 30.0], "elements": "Si O O O O O O O O O Si O Si O O Si Si Si O O O O Si O O O O O Si O O Si O O O Si Si O O O O O O O O Si O Si O O Si Si Si O Si Si Si Si O O Si O O Si O O O Si O O Si O O O Hf Hf Hf O O Hf Hf O O O O Hf O O O Hf O O Hf O O O Hf O O Hf Hf Hf O Hf O O O O Hf O Hf O O O Hf Hf O O O O Hf O Hf O Hf O O O O Hf O O O O O O O Hf O O O O Hf Hf O Nb Nb Cs O O O O O O O O O O Nb Cs Cs O Nb Cs", "tags": "10111111100010110000100100100100111111000100100010111111100011001100011121121111111122221112121212122121122122222111212221212212122211211121122211111111111111111111", "positions_angstrom": [[5.759, 0.244, 13.352], [1.604, 3.578, 8.593], [8.857, 1.636, 9.754], [0.542, 2.626, 10.914], [7.348, 8.182, 11.839], [7.982, 9.705, 9.818], [1.635, 10.432, 13.091], [4.28, 3.48, 15.136], [5.356, 9.191, 10.429], [5.848, 6.997, 8.956], [1.526, 3.075, 7.06], [8.261, 9.441, 5.329], [7.15, 9.691, 15.612], [1.726, 1.472, 6.995], [7.902, 5.131, 11.545], [9.104, 5.699, 10.609], [8.939, 3.014, 5.975], [4.393, 4.19, 7.002], [9.164, 0.213, 7.452], [5.529, 4.785, 5.944], [2.801, 9.967, 10.08], [5.599, 0.946, 6.158], [9.341, 0.075, 5.834], [10.131, 6.391, 11.636], [7.541, 5.536, 7.513], [2.897, 3.779, 6.397], [5.923, 1.675, 14.071], [0.413, 10.182, 5.573], [8.28, 0.438, 8.773], [2.109, 7.03, 12.212], [4.138, 5.215, 8.235], [7.196, 8.347, 5.961], [9.928, 4.622, 9.727], [6.67, 0.227, 11.978], [0.358, 0.215, 9.898], [10.098, 1.323, 10.77], [1.353, 9.54, 9.472], [6.141, 9.44, 14.269], [1.435, 9.415, 7.813], [3.192, 10.084, 5.924], [8.231, 4.339, 5.272], [10.48, 8.58, 12.928], [5.116, 2.912, 7.698], [6.744, 0.899, 8.487], [8.483, 6.791, 9.6], [7.1, 5.345, 5.954], [7.702, 2.66, 6.999], [7.386, 6.855, 8.457], [3.511, 7.779, 9.011], [7.171, 6.848, 5.274], [0.859, 3.909, 9.984], [4.38, 6.442, 9.237], [2.85, 0.793, 13.646], [9.649, 0.918, 12.282], [4.098, 9.254, 9.451], [0.64, 7.653, 11.788], [6.866, 9.444, 10.989], [1.708, 10.411, 6.556], [7.702, 8.119, 7.491], [9.097, 1.572, 5.183], [3.052, 3.804, 14.16], [5.843, 6.131, 13.684], [4.488, 10.1, 8.153], [6.295, 1.896, 7.296], [0.806, 8.239, 10.267], [2.622, 2.404, 13.402], [5.653, 8.899, 5.979], [4.717, 10.113, 6.544], [10.487, 3.394, 6.486], [1.862, 4.836, 10.809], [2.881, 5.688, 11.717], [4.185, 5.965, 10.77], [4.836, 5.915, 24.816], [1.133, 5.963, 21.166], [1.816, 4.6, 17.095], [6.275, 9.418, 23.29], [7.939, 0.873, 20.574], [3.135, 0.628, 15.275], [3.632, 2.705, 20.134], [7.422, 4.149, 20.638], [4.838, 6.25, 18.942], [6.682, 7.346, 19.089], [8.805, 5.55, 20.034], [0.8, 9.846, 17.137], [2.395, 5.917, 24.765], [1.025, 2.417, 23.284], [10.087, 9.416, 24.816], [5.16, 0.668, 22.998], [6.1, 2.878, 17.195], [5.694, 9.21, 18.93], [6.902, 9.324, 20.912], [10.409, 7.667, 23.002], [5.324, 2.19, 19.101], [5.161, 7.666, 23.003], [3.598, 5.708, 20.451], [10.411, 4.168, 23.0], [2.649, 7.556, 20.751], [2.395, 2.417, 24.758], [4.643, 7.958, 17.778], [8.941, 4.165, 24.393], [6.278, 2.416, 23.295], [0.446, 9.457, 19.131], [10.087, 5.916, 24.816], [7.842, 7.469, 20.648], [1.351, 2.372, 21.24], [5.16, 4.165, 23.002], [2.436, 0.664, 22.803], [9.569, 7.929, 19.605], [1.026, 5.917, 23.29], [2.395, 9.42, 24.763], [3.688, 4.164, 24.391], [7.646, 2.419, 24.772], [7.688, 4.162, 22.809], [9.584, 0.026, 19.991], [2.316, 4.104, 20.698], [0.08, 6.123, 19.253], [7.688, 0.672, 22.809], [6.282, 2.351, 21.111], [7.687, 7.666, 22.808], [4.836, 9.416, 24.814], [3.689, 0.665, 24.388], [8.677, 2.678, 20.252], [6.275, 5.915, 23.292], [6.549, 5.975, 21.282], [3.69, 7.665, 24.392], [7.645, 9.42, 24.763], [6.742, 0.687, 18.966], [2.438, 4.168, 22.804], [3.558, 5.339, 17.643], [8.94, 7.666, 24.392], [10.089, 2.415, 24.813], [10.409, 0.666, 22.998], [4.184, 0.199, 12.905], [1.228, 4.359, 19.09], [4.836, 2.414, 24.817], [3.897, 1.551, 17.451], [4.429, 8.091, 20.214], [2.699, 0.865, 20.64], [7.646, 5.918, 24.765], [1.783, 0.652, 18.894], [1.622, 9.467, 20.998], [2.438, 7.666, 22.808], [1.025, 9.417, 23.288], [8.941, 0.666, 24.393], [7.216, 8.685, 16.813], [7.352, 6.552, 12.9], [10.227, 10.338, 13.797], [9.8, 3.672, 14.025], [1.905, 4.533, 15.025], [4.418, 0.255, 19.803], [3.435, 4.81, 12.93], [6.32, 0.454, 16.252], [1.269, 2.599, 16.935], [8.583, 10.013, 14.774], [5.929, 4.308, 19.27], [0.27, 5.823, 17.277], [8.567, 6.433, 14.166], [0.434, 0.874, 15.113], [5.164, 1.942, 15.991], [5.699, 3.071, 11.22], [3.49, 7.7, 15.157], [1.559, 7.627, 19.082], [1.872, 0.89, 16.873], [7.419, 5.793, 16.635]]}, "structure_after_r2SCAN": {"cell_angstrom": [10.5, 10.5, 30.0], "elements": "Si O O O O O O O O O Si O Si O O Si Si Si O O O O Si O O O O O Si O O Si O O O Si Si O O O O O O O O Si O Si O O Si Si Si O Si Si Si Si O O Si O O Si O O O Si O O Si O O O Hf Hf Hf O O Hf Hf O O O O Hf O O O Hf O O Hf O O O Hf O O Hf Hf Hf O Hf O O O O Hf O Hf O O O Hf Hf O O O O Hf O Hf O Hf O O O O Hf O O O O O O O Hf O O O O Hf Hf O Nb Nb Cs O O O O O O O O O O Nb Cs Cs O Nb Cs", "tags": "10111111100010110000100100100100111111000100100010111111100011001100011121121111111122221112121212122121122122222111212221212212122211211121122211111111111111111111", "positions_angstrom": [[5.906, 0.269, 13.272], [1.604, 3.578, 8.593], [8.873, 1.615, 9.764], [0.582, 2.617, 10.889], [7.376, 8.143, 11.791], [8.008, 9.662, 9.756], [1.796, 10.366, 13.038], [4.358, 3.435, 15.075], [5.393, 9.188, 10.413], [5.848, 6.997, 8.956], [1.526, 3.075, 7.06], [8.261, 9.441, 5.329], [7.332, 9.707, 15.514], [1.726, 1.472, 6.995], [7.932, 5.104, 11.506], [9.131, 5.693, 10.588], [8.939, 3.014, 5.975], [4.393, 4.19, 7.002], [9.164, 0.213, 7.452], [5.529, 4.785, 5.944], [2.826, 9.978, 10.071], [5.599, 0.946, 6.158], [9.341, 0.075, 5.834], [10.163, 6.391, 11.599], [7.541, 5.536, 7.513], [2.897, 3.779, 6.397], [6.08, 1.705, 13.971], [0.413, 10.182, 5.573], [8.28, 0.438, 8.773], [2.154, 6.999, 12.213], [4.138, 5.215, 8.235], [7.196, 8.347, 5.961], [9.946, 4.614, 9.702], [6.797, 0.234, 11.893], [0.383, 0.208, 9.88], [10.136, 1.316, 10.764], [1.38, 9.533, 9.473], [6.302, 9.472, 14.186], [1.435, 9.415, 7.813], [3.192, 10.084, 5.924], [8.231, 4.339, 5.272], [10.562, 8.571, 12.904], [5.116, 2.912, 7.698], [6.744, 0.899, 8.487], [8.505, 6.777, 9.572], [7.1, 5.345, 5.954], [7.702, 2.66, 6.999], [7.386, 6.855, 8.457], [3.523, 7.787, 9.0], [7.171, 6.848, 5.274], [0.874, 3.913, 9.984], [4.382, 6.446, 9.229], [3.006, 0.753, 13.579], [9.754, 0.917, 12.284], [4.122, 9.254, 9.46], [0.694, 7.63, 11.776], [6.92, 9.414, 10.953], [1.708, 10.411, 6.556], [7.702, 8.119, 7.491], [9.097, 1.572, 5.183], [3.134, 3.746, 14.09], [5.934, 6.08, 13.68], [4.488, 10.1, 8.153], [6.295, 1.896, 7.296], [0.865, 8.218, 10.254], [2.732, 2.352, 13.315], [5.653, 8.899, 5.979], [4.717, 10.113, 6.544], [10.487, 3.394, 6.486], [1.889, 4.842, 10.784], [2.919, 5.664, 11.705], [4.21, 5.971, 10.756], [5.152, 5.911, 24.726], [1.418, 5.95, 21.075], [2.069, 4.589, 17.013], [6.591, 9.414, 23.199], [8.221, 0.872, 20.475], [3.366, 0.599, 15.189], [3.896, 2.704, 20.019], [7.713, 4.152, 20.55], [5.112, 6.249, 18.856], [6.952, 7.364, 19.004], [9.066, 5.547, 19.896], [1.116, 9.776, 17.055], [2.71, 5.913, 24.675], [1.34, 2.413, 23.194], [10.403, 9.413, 24.726], [5.476, 0.664, 22.908], [6.299, 2.92, 17.075], [5.929, 9.222, 18.886], [7.182, 9.329, 20.83], [10.725, 7.663, 22.911], [5.601, 2.202, 19.025], [5.477, 7.662, 22.913], [3.869, 5.7, 20.34], [10.726, 4.164, 22.91], [2.92, 7.542, 20.667], [2.71, 2.413, 24.667], [4.881, 7.987, 17.724], [9.257, 4.161, 24.303], [6.594, 2.413, 23.204], [0.73, 9.437, 19.049], [10.403, 5.912, 24.726], [8.121, 7.474, 20.554], [1.637, 2.373, 21.15], [5.476, 4.162, 22.912], [2.752, 0.66, 22.712], [9.859, 7.913, 19.533], [1.342, 5.914, 23.2], [2.71, 9.416, 24.673], [4.004, 4.16, 24.3], [7.961, 2.416, 24.682], [8.004, 4.158, 22.719], [9.833, 0.011, 19.845], [2.596, 4.098, 20.608], [0.363, 6.11, 19.169], [8.004, 0.668, 22.719], [6.559, 2.36, 21.008], [8.003, 7.662, 22.718], [5.151, 9.412, 24.723], [4.004, 0.661, 24.298], [8.964, 2.674, 20.18], [6.591, 5.912, 23.202], [6.844, 5.974, 21.189], [4.005, 7.661, 24.301], [7.961, 9.416, 24.673], [7.005, 0.699, 18.871], [2.754, 4.164, 22.714], [3.811, 5.352, 17.533], [9.256, 7.662, 24.302], [10.405, 2.411, 24.723], [10.725, 0.662, 22.908], [4.339, 0.206, 12.804], [1.513, 4.35, 18.993], [5.152, 2.41, 24.726], [4.134, 1.496, 17.382], [4.704, 8.075, 20.158], [2.96, 0.866, 20.557], [7.961, 5.914, 24.675], [2.031, 0.649, 18.818], [1.899, 9.462, 20.908], [2.754, 7.662, 22.717], [1.341, 9.413, 23.198], [9.257, 0.662, 24.302], [7.415, 8.658, 16.666], [7.424, 6.522, 12.879], [10.412, 10.335, 13.77], [9.773, 3.536, 14.291], [1.981, 4.481, 14.934], [4.686, 0.264, 19.744], [3.524, 4.76, 12.866], [6.555, 0.491, 16.16], [1.533, 2.578, 16.872], [8.757, 10.06, 14.709], [6.216, 4.315, 19.176], [0.532, 5.811, 17.19], [8.676, 6.387, 14.1], [0.653, 0.845, 15.091], [5.353, 1.946, 15.912], [5.703, 3.054, 11.167], [3.752, 7.679, 15.146], [1.841, 7.611, 18.997], [2.129, 0.867, 16.81], [7.83, 5.832, 16.686]]}, "run_times": ["melt and quench of 2 cells with the learned potential PET-MAD, 64 runs (164 atoms): 2,175 to 7,073 s each on 4 vCPUs (AMD EPYC, Intel Xeon).", "r²SCAN relaxation, 127 runs (164 atoms): 113 to 1,420 s each on 16 vCPUs (AMD EPYC, Intel Xeon).", "HSE06 single point, 4 runs (164 atoms): 481 to 994 s each on 16 vCPUs (AMD EPYC, Intel Xeon)."]}